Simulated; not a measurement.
{"material": "amorphous SiO₂/largely crystalline HfO₂ with an oxide layer of 75% Sn and 25% Na", "family": "dipole layers between amorphous silica and largely crystalline hafnia", "design": {"dopant": "Na", "codopant": "Sn", "share": 75}, "added_cations_1e14_per_cm2": {"Na": 1.81, "Sn": 5.44}, "method": "Learned potentials made this structure. NEP89 quenched the two films, and PET-MAD relaxed them, and then, with every mass set to 25 u, melted the middle of the stack at 5000 K, held it at 3200 K for 4.5 ps, cooled it to 1400 K in 9 ps and then to 100 K, and relaxed it. r²SCAN at 500 eV (PAW, Γ point, dipole correction) then relaxed it for up to 12 steps, towards 0.12 eV/Å. Atoms tagged 0 stayed where the potentials put them, and those tagged 2 moved as one body. The undoped stacks' and crystalline oxides' values were calculated beforehand in the DFT code, with the same PAW files. A threshold shift is the vacuum step of a blank, which is the same stack with a layer of HfO₂, less this stack's.", "check_against_measurements": "This method missed its check: for six elements, differences between mean shifts were 0.32 V off, where 0.25 was allowed and predicting no change gives 0.44. That supports a large change's direction, and not its size. The other quantities are unchecked. No measured shift was compared for Na. No measured shift was compared for Sn.", "limits": "There is no silicon channel, gate metal or fixed charge, and the layer was put at the interface by hand. The potentials have no explicit long-range electrostatics. PET-MAD's energies favour large dipoles more than r²SCAN's do, so it probably exaggerates differences between layers. The slab's free faces can set its gap. The melt's height is fixed by an assumed volume for each oxide, which the added thickness mostly repeats.", "note": "This is one small glass. Its step scatters from glass to glass by 0.6 to 1.2 V, depending on the layer, so only the mean of many is a prediction. A state's shares are as the DFT code divides it among the atoms, and another division would give other shares.", "zero_of_the_shifts": "The blank only adds HfO₂ to HfO₂, which should shift nothing, yet its vacuum step lies 0.26 ± 0.05 V from that of the stack with no layer, for an unknown cause. So the zero of these shifts is unsure by about that much, and those from the blank were mostly more negative than the measured ones.", "threshold_shift_of_all_cells_V": {"mean": -0.454, "standard_error": 0.077, "cells": 123, "mean_from_the_stack_with_no_layer": -0.196}, "r2SCAN": {"vacuum_step_hafnia_less_silica_eV": -0.578, "slab_gap_eV": 2.758, "highest_filled_state_shares": {"O": 0.95, "Si": 0.0, "Hf": 0.04, "Sn": 0.0, "Na": 0.0}, "lowest_empty_state_shares": {"O": 0.6, "Si": 0.02, "Hf": 0.03, "Sn": 0.33, "Na": 0.02}, "threshold_shift_V": -0.993, "largest_force_left_eV_per_angstrom": 0.065, "dopants": {"Na": {"effective_coordination_number": 4.25, "oxygen_bond_angstrom": 2.437, "share_of_its_oxygens_on_Si": 0.11, "share_of_its_oxygens_on_Hf": 0.67}, "Sn": {"effective_coordination_number": 4.63, "oxygen_bond_angstrom": 2.018, "share_of_its_oxygens_on_Si": 0.17, "share_of_its_oxygens_on_Hf": 0.65}}, "Si_O_Si_bridges": 46, "oxygens_on_one_Si": 4, "O_O_bonds": 0}, "structure_from_the_learned_potentials": {"cell_angstrom": [10.5, 10.5, 29.0], "elements": "O Si Si O O Si Si O O Si O O O O O O Si Si O O O O O Si O O O O O Si O O Si Si Si O O O O O Si O Si O O Si O Si O O O O O O Si Si Si O Si O Si O O O O O Si Si Si O O O O O O O Hf O O Hf Hf O Hf O Hf O O Hf O O O Hf O O Hf O Hf O O Hf O O O O Hf O O O Hf Hf O O O Hf O Hf O Hf O O O Hf O Hf O Hf O O O Hf O O Hf O O Hf O Hf O O O Hf O O Sn Na Sn O Sn O O Na O Sn Sn O Sn O O O O O O O O", "tags": "011101101001001000001100111100000101100011010011010001100011010011011000122121121211212112122221111211222212211222212111211221121211122122112122111111111111111111111", "positions_angstrom": [[3.617, 1.126, 7.338], [10.201, 3.054, 10.869], [6.884, 0.151, 11.179], [7.783, 0.686, 9.952], [2.63, 7.328, 5.512], [6.903, 5.631, 11.557], [3.853, 0.786, 11.061], [6.095, 4.151, 5.749], [7.479, 6.783, 12.551], [1.507, 3.139, 6.134], [9.418, 0.23, 5.966], [1.922, 8.19, 9.983], [2.141, 4.634, 5.895], [0.182, 6.115, 5.958], [6.244, 2.922, 10.115], [10.441, 2.784, 5.802], [6.279, 2.517, 5.939], [1.749, 6.162, 6.288], [7.219, 9.412, 6.817], [8.988, 1.961, 7.888], [5.314, 0.056, 10.729], [10.272, 1.658, 10.0], [2.459, 2.173, 5.238], [8.832, 9.543, 6.918], [6.576, 4.23, 12.323], [4.215, 8.146, 11.15], [7.983, 5.276, 10.426], [1.812, 7.953, 12.631], [9.32, 8.074, 6.522], [2.61, 7.685, 8.607], [4.846, 8.746, 6.278], [6.202, 2.205, 7.538], [6.778, 5.261, 6.739], [8.543, 7.931, 12.058], [9.443, 6.507, 6.894], [0.882, 2.946, 11.953], [6.89, 1.423, 12.237], [1.699, 2.822, 7.729], [9.465, 6.393, 8.525], [7.808, 2.2, 5.487], [0.6, 7.367, 13.58], [5.709, 6.235, 10.69], [3.26, 8.761, 6.055], [9.494, 7.253, 10.907], [5.09, 1.649, 5.222], [9.194, 1.832, 6.264], [3.125, 1.527, 9.808], [2.651, 8.587, 11.39], [9.324, 9.931, 8.417], [8.712, 3.024, 11.504], [3.969, 6.852, 8.921], [2.619, 8.9, 7.533], [6.53, 4.688, 8.239], [2.772, 10.181, 11.576], [7.097, 2.888, 11.514], [3.077, 2.262, 8.365], [6.088, 8.315, 7.185], [6.265, 6.781, 6.694], [9.417, 5.859, 10.019], [10.393, 4.553, 10.181], [3.602, 1.123, 5.708], [4.096, 1.834, 12.251], [8.343, 5.433, 6.394], [1.749, 6.509, 7.895], [7.635, 9.271, 11.716], [0.646, 7.647, 15.158], [5.746, 3.326, 8.616], [9.133, 0.907, 9.1], [5.061, 7.473, 9.918], [5.972, 8.356, 8.817], [3.092, 10.142, 5.205], [4.138, 3.494, 8.466], [0.134, 2.978, 14.904], [0.273, 7.986, 21.772], [0.322, 9.737, 23.726], [6.831, 7.9, 18.232], [1.688, 9.735, 22.252], [2.295, 0.753, 14.636], [9.323, 4.444, 17.882], [6.936, 2.728, 22.27], [2.728, 6.369, 18.179], [5.525, 0.983, 21.782], [5.26, 0.992, 19.689], [1.417, 2.657, 20.098], [9.528, 4.479, 23.362], [6.804, 4.649, 18.111], [8.38, 9.733, 23.792], [0.104, 4.575, 19.588], [3.826, 0.925, 18.191], [8.048, 4.478, 21.983], [5.326, 0.142, 14.815], [6.936, 6.229, 22.27], [3.123, 9.733, 23.786], [8.382, 6.233, 23.792], [1.687, 2.734, 22.249], [6.67, 9.768, 20.087], [5.369, 7.906, 19.663], [7.646, 9.706, 16.275], [3.314, 5.978, 16.27], [6.94, 9.73, 22.266], [9.05, 1.007, 18.192], [4.151, 6.176, 19.59], [5.566, 2.729, 23.742], [5.521, 4.478, 21.784], [1.686, 6.235, 22.252], [2.802, 7.986, 21.968], [6.598, 6.208, 20.192], [8.051, 7.98, 21.978], [9.526, 7.981, 23.362], [5.412, 4.482, 19.629], [4.185, 2.727, 20.018], [5.522, 7.974, 21.783], [8.381, 2.728, 23.795], [9.528, 0.982, 23.361], [5.567, 6.227, 23.742], [0.914, 1.355, 15.872], [0.271, 4.484, 21.77], [2.8, 9.71, 18.576], [10.258, 10.313, 15.628], [8.396, 6.735, 16.075], [0.324, 2.734, 23.727], [2.732, 2.683, 18.539], [4.069, 8.192, 17.99], [4.27, 4.482, 23.364], [5.566, 9.731, 23.733], [8.046, 2.857, 18.322], [1.38, 6.322, 20.116], [2.805, 0.983, 21.966], [6.721, 2.714, 19.988], [4.27, 7.982, 23.364], [4.169, 9.696, 20.032], [1.543, 8.032, 18.154], [10.479, 1.009, 19.659], [2.801, 4.487, 21.968], [0.322, 6.233, 23.728], [7.962, 9.783, 18.48], [0.276, 0.988, 21.77], [4.271, 0.981, 23.362], [1.444, 9.78, 20.102], [9.466, 2.832, 19.835], [8.053, 0.981, 21.975], [0.108, 8.035, 19.635], [3.124, 2.734, 23.778], [3.124, 6.236, 23.783], [1.201, 3.946, 13.587], [8.888, 4.414, 15.47], [4.003, 1.563, 14.18], [9.628, 8.176, 13.256], [8.078, 6.248, 18.04], [9.396, 6.344, 19.577], [2.434, 2.735, 16.498], [5.684, 8.29, 16.164], [6.488, 0.899, 18.006], [3.795, 4.113, 15.956], [9.443, 8.527, 15.865], [0.474, 5.758, 13.288], [6.671, 1.034, 15.95], [5.152, 2.727, 15.368], [7.86, 2.532, 16.264], [1.654, 4.573, 18.3], [9.434, 8.398, 17.892], [3.105, 3.747, 14.037], [1.283, 0.924, 17.995], [9.403, 9.734, 19.984], [4.241, 4.038, 17.941]]}, "structure_after_r2SCAN": {"cell_angstrom": [10.5, 10.5, 29.0], "elements": "O Si Si O O Si Si O O Si O O O O O O Si Si O O O O O Si O O O O O Si O O Si Si Si O O O O O Si O Si O O Si O Si O O O O O O Si Si Si O Si O Si O O O O O Si Si Si O O O O O O O Hf O O Hf Hf O Hf O Hf O O Hf O O O Hf O O Hf O Hf O O Hf O O O O Hf O O O Hf Hf O O O Hf O Hf O Hf O O O Hf O Hf O Hf O O O Hf O O Hf O O Hf O Hf O O O Hf O O Sn Na Sn O Sn O O Na O Sn Sn O Sn O O O O O O O O", "tags": "011101101001001000001100111100000101100011010011010001100011010011011000122121121211212112122221111211222212211222212111211221121211122122112122111111111111111111111", "positions_angstrom": [[3.617, 1.126, 7.338], [10.22, 3.088, 10.856], [6.876, 0.207, 11.169], [7.802, 0.715, 9.952], [2.63, 7.328, 5.512], [6.92, 5.674, 11.575], [3.864, 0.886, 11.077], [6.095, 4.151, 5.749], [7.53, 6.821, 12.558], [1.507, 3.139, 6.134], [9.418, 0.23, 5.966], [1.949, 8.254, 9.97], [2.141, 4.634, 5.895], [0.182, 6.115, 5.958], [6.25, 2.942, 10.112], [10.441, 2.784, 5.802], [6.279, 2.517, 5.939], [1.749, 6.162, 6.288], [7.219, 9.412, 6.817], [8.988, 1.961, 7.888], [5.31, 0.141, 10.722], [10.295, 1.682, 9.994], [2.459, 2.173, 5.238], [8.832, 9.543, 6.918], [6.595, 4.264, 12.321], [4.235, 8.21, 11.126], [7.98, 5.314, 10.429], [1.845, 8.044, 12.594], [9.32, 8.074, 6.522], [2.61, 7.685, 8.607], [4.846, 8.746, 6.278], [6.202, 2.205, 7.538], [6.778, 5.261, 6.739], [8.54, 8.003, 12.025], [9.443, 6.507, 6.894], [0.905, 3.044, 11.94], [6.919, 1.47, 12.232], [1.699, 2.822, 7.729], [9.465, 6.393, 8.525], [7.808, 2.2, 5.487], [0.596, 7.591, 13.547], [5.715, 6.279, 10.724], [3.26, 8.761, 6.055], [9.482, 7.302, 10.881], [5.09, 1.649, 5.222], [9.194, 1.832, 6.264], [3.098, 1.543, 9.802], [2.684, 8.681, 11.367], [9.324, 9.931, 8.417], [8.727, 3.06, 11.474], [3.969, 6.852, 8.921], [2.619, 8.9, 7.533], [6.53, 4.688, 8.239], [2.815, 10.263, 11.608], [7.116, 2.931, 11.5], [3.077, 2.262, 8.365], [6.088, 8.315, 7.185], [6.265, 6.781, 6.694], [9.414, 5.892, 10.023], [10.398, 4.596, 10.177], [3.602, 1.123, 5.708], [4.136, 2.019, 12.172], [8.343, 5.433, 6.394], [1.749, 6.509, 7.895], [7.575, 9.295, 11.68], [0.674, 7.991, 15.09], [5.746, 3.326, 8.616], [9.152, 0.915, 9.103], [5.06, 7.489, 9.917], [5.972, 8.356, 8.817], [3.092, 10.142, 5.205], [4.138, 3.494, 8.466], [0.152, 3.38, 14.811], [0.436, 8.679, 21.564], [0.485, 10.43, 23.519], [6.964, 8.609, 18.048], [1.851, 10.428, 22.044], [2.424, 1.222, 14.589], [9.46, 5.139, 17.717], [7.099, 3.422, 22.063], [2.884, 7.046, 17.951], [5.688, 1.676, 21.574], [5.414, 1.67, 19.493], [1.571, 3.34, 19.881], [9.691, 5.173, 23.155], [6.936, 5.302, 17.914], [8.543, 10.426, 23.584], [0.268, 5.254, 19.388], [3.984, 1.598, 17.995], [8.211, 5.172, 21.776], [5.43, 0.708, 14.804], [7.099, 6.923, 22.062], [3.286, 10.426, 23.579], [8.545, 6.926, 23.584], [1.85, 3.428, 22.042], [6.829, 10.464, 19.891], [5.508, 8.591, 19.461], [7.819, 10.36, 16.093], [3.484, 6.612, 16.031], [7.103, 10.424, 22.058], [9.237, 1.691, 17.968], [4.315, 6.84, 19.355], [5.729, 3.422, 23.535], [5.684, 5.171, 21.576], [1.849, 6.928, 22.044], [2.965, 8.679, 21.76], [6.779, 6.892, 19.95], [8.214, 8.674, 21.771], [9.689, 8.675, 23.154], [5.544, 5.143, 19.416], [4.326, 3.413, 19.814], [5.685, 8.667, 21.576], [8.544, 3.422, 23.588], [9.692, 1.675, 23.153], [5.73, 6.92, 23.535], [1.004, 1.829, 15.776], [0.434, 5.177, 21.563], [2.961, 10.379, 18.382], [10.434, 10.761, 15.415], [8.419, 7.354, 15.956], [0.487, 3.428, 23.52], [2.886, 3.353, 18.328], [4.216, 8.855, 17.784], [4.432, 5.176, 23.157], [5.729, 10.424, 23.526], [8.204, 3.536, 18.133], [1.556, 7.01, 19.895], [2.968, 1.676, 21.758], [6.869, 3.386, 19.775], [4.433, 8.675, 23.157], [4.323, 10.366, 19.832], [1.693, 8.707, 17.937], [10.631, 1.689, 19.476], [2.964, 5.18, 21.76], [0.485, 6.926, 23.521], [8.127, 10.461, 18.294], [0.439, 1.682, 21.562], [4.434, 1.675, 23.155], [1.606, 10.453, 19.903], [9.615, 3.51, 19.643], [8.216, 1.674, 21.768], [0.279, 8.708, 19.44], [3.287, 3.427, 23.571], [3.287, 6.929, 23.576], [1.248, 4.221, 13.455], [9.095, 5.11, 15.327], [4.096, 2.074, 14.123], [9.644, 8.391, 13.156], [8.169, 6.92, 17.947], [9.56, 7.016, 19.421], [2.542, 3.357, 16.278], [5.777, 8.966, 15.96], [6.652, 1.556, 17.823], [3.897, 4.732, 15.723], [9.535, 9.047, 15.721], [0.367, 5.984, 13.317], [6.837, 1.668, 15.787], [5.262, 3.344, 15.152], [7.977, 3.204, 16.073], [1.808, 5.252, 18.084], [9.561, 9.018, 17.734], [3.176, 4.241, 13.793], [1.44, 1.544, 17.823], [9.562, 10.419, 19.782], [4.387, 4.682, 17.701]]}, "run_times": ["melt and quench of 2 cells with the learned potential PET-MAD, 64 runs (165 atoms): 2,116 to 9,102 s each on 4 vCPUs (AMD EPYC, Intel Xeon).", "r²SCAN relaxation, 128 runs (165 atoms): 138 to 1,027 s each on 16 vCPUs (AMD EPYC, Intel Xeon).", "HSE06 single point, 4 runs (165 atoms): 750 to 912 s each on 16 vCPUs (Intel Xeon)."]}